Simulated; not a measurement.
{"formula": "La4RhPt2", "space_group": "C2/m", "property": "electric field gradients and quadrupole couplings", "method": {"name": "r²SCAN", "program": "dft", "known_error": "These runs use's own PAW data, which differ from the ground state's."}, "notes": ["The gradients are for atoms at rest. Vzz is the tensor's principal value of largest size. A coupling is the size of eQVzz/h, for the isotope's tabulated quadrupole moment Q (Stone, IAEA, INDC(NDS)-0833, 2021). A site's number counts its element's sites in the structure's order.", "Spin–orbit coupling is left out, which can move the gradients at and beside Pt. In our tests it moved some heavy elements' by next to nothing, and Bi's in Bi₂Se₃ by over half.", "We haven't compared a gradient at Pt with measurement, so the known error doesn't cover it."], "caution": "Some of these results are doubtful; see the notes after them.", "values": {"sites": {"La1": {"Vzz_1e21_V_per_m2": 5.07, "asymmetry": 0.38, "isotope": "139La", "quadrupole_coupling_size_MHz": 25.3, "highest_NQR_line_MHz": 5.34}, "La2": {"Vzz_1e21_V_per_m2": 6.2, "asymmetry": 0.07, "isotope": "139La", "quadrupole_coupling_size_MHz": 30.9, "highest_NQR_line_MHz": 6.62}, "Rh": {"Vzz_1e21_V_per_m2": -10.8, "asymmetry": 0.65}, "Pt": {"Vzz_1e21_V_per_m2": -25.9, "asymmetry": 0.34, "Vzz_axis": "towards a neighbouring Rh"}}}, "structure": {"cell": {"a": 14.695, "b": 4.376, "c": 7.193, "beta": 117.55}, "sites": [["La", "4i", 0.1411, 0, 0.7876], ["La", "4i", 0.3924, 0, 0.7102], ["Rh", "2a", 0, 0, 0], ["Pt", "4i", 0.2313, 0, 0.2429]], "relaxed_in": "r²SCAN", "starting_structure": "a calculated one from the Alexandria database"}, "ground_state": {"method": "r²SCAN", "program": "dft", "energy_above_hull_meV_per_atom": 53, "magnetic_order": "none"}, "notes_on_the_results": {"notes": ["By Löwdin's projections in the DFT code, Pt's d orbitals hold 8.96 electrons, and dxy + dx²−y² − (dxz + dyz)/2 − dz² is +0.01, with z along the axis of Vzz. These counts move charge from anions to cations, so they compare only between sites with like neighbours, and to about 0.03 electron. A positive imbalance makes Vzz more positive, but uneven p orbitals, which aren't counted, often outweigh it.", "The gradient at Pt is what is left of large parts that cancel.", "At La1, La2 and Rh, a coarser mesh of k-points may change the gradient by up to a quarter, or by 0.04 × 10²¹ V/m² where it is small."]}, "run_times": {"this_property": ["r²SCAN single point with electric field gradients (7 atoms, 2,304 k-points): 87 s on 16 vCPUs (Intel Xeon).", "r²SCAN single point with electric field gradients on a coarser k-mesh as a check (7 atoms, 960 k-points): 99 s on 4 vCPUs (Intel Xeon).", "r²SCAN single point (7 atoms, 480 k-points): 18 s on 16 vCPUs (AMD EPYC).", "Together these used 35 vCPU-minutes."]}}